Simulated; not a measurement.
{"formula": "RbPuO(PO4)", "space_group": "C2/c", "property": "relaxed structure and formation energy", "method": {"name": "r²SCAN", "program": "dft", "known_error": "On compounds of Pa to Cm in our tests, with or without rVV10, it missed over 50 measured formation enthalpies by 0.07 to 0.08 eV per atom and 147 volumes by 2.2% on average."}, "notes": ["A learned potential took the relaxation's first steps, and DFT finished it. No distortion of lower symmetry was looked for, except any that an order of spins or orbitals brings, so the crystal may be unstable against one.", "The values with spin–orbit coupling rest on a further run, with no atom moved and the spins started along c. All the others leave it out. With Pa to Cm we haven't tested the coupling's effect on the formation energy against measurement, and it can differ much between functionals and between programs.", "The hull is built from a list of measured and predicted phases of these elements, in the same method. Most of those were relaxed by a learned potential and then loosely by DFT, which in a few left the potential's cell as it was.", "In our tests the cohesive energies of Th to Cm missed by up to 1 eV per atom.", "The density takes Pu's mass number as 244.", "A label such as O1 counts that element's sites, in the structure's order.", "Our list of phases has no other structure of this formula, so none was compared.", "A partly filled 5f shell has several states in r²SCAN, and a calculation can end in one that is up to 0.1 eV per atom above the lowest, with another gap and another ranking of the magnetic orders.", "The moments on plutonium are the spins alone, without the orbital moment, which opposes the spin and is usually as large or larger. The real moments on plutonium, and their order, may be quite different, or they may vanish.", "Plutonium has no stable isotope, so this crystal is radioactive.", "With spin–orbit coupling a gap in r²SCAN is usually too narrow, so it needn't be nearer the real one than the gap without.", "r²SCAN can choose the wrong magnetic order, or give one to a crystal that really has none."], "caution": "Some of these results are doubtful; see the notes after them.", "structure": {"cell": {"a": 7.323, "b": 9.769, "c": 7.886, "beta": 115.72}, "sites": [["Rb", "4e", 0, 0.3393, 0.25], ["Pu", "4a", 0, 0, 0], ["P", "4e", 0, 0.6899, 0.25], ["O", "4e", 0, 0.0647, 0.25], ["O", "8f", 0.0763, 0.218, 0.6333], ["O", "8f", 0.174, 0.4034, 0.8824]], "relaxed_in": "r²SCAN", "before_relaxation": {"source": "a calculated one from the Alexandria database", "space_group": "C2/c", "cell": {"a": 7.371, "b": 9.824, "c": 7.91, "beta": 115.05}, "sites": [["Rb", "4e", 0, 0.3382, 0.25], ["Pu", "4a", 0, 0, 0], ["P", "4e", 0, 0.6891, 0.25], ["O", "4e", 0, 0.0616, 0.25], ["O", "8f", 0.0746, 0.2185, 0.6303], ["O", "8f", 0.1743, 0.4045, 0.8796]]}}, "values": {"formation_energy_eV_per_atom": -2.826, "energy_above_hull_meV_per_atom": 67, "cohesive_energy_eV_per_atom": 5.52, "band_gap_eV": 0.94, "gap_is_direct": true, "least_direct_gap_eV": 0.94, "density_g_per_cm3": 5.76, "volume_Å3_per_atom": 15.88, "magnetic_order": "ferromagnetic", "kind_of_order_is_decided_in_this_method": false, "net_moment_μB_per_formula_unit": 4.0, "formation_energy_with_spin_orbit_eV_per_atom": -2.84, "band_gap_with_spin_orbit_eV": 0.78, "dimensions_of_bonding": 3, "is_polar": false, "nearest_neighbours_Å": {"P–O": 1.55, "Pu–O": 2.07, "Rb–O": 2.68}, "neighbours": {"Rb": "9 O (7 at 2.68 to 3.06 and 2 at 3.69 Å) and 2 Pu at 3.67 Å [2 more O at 3.82 Å]", "Pu": "6 O (2 at 2.07, 2 at 2.33 and 2 at 2.35 Å, the nearest two 180° apart) [PuO₆ octahedron, uneven bonds, angles 79 to 101°]", "P": "4 O at 1.55 Å", "O1": "2 Pu at 2.07 Å (144° apart) and 1 Rb at 2.68 Å", "O2": "1 P at 1.55 Å, 1 Pu at 2.33 Å and 2 Rb at 2.88 and 3.06 Å", "O3": "1 P at 1.55 Å, 1 Pu at 2.35 Å and 2 Rb at 2.81 and 3.69 Å"}, "shortest_distances_of_other_pairs_Å": {"Rb–P": 3.43, "Pu–Pu": 3.94}, "lowest_mixture_of_other_formulas": [{"formula": "Rb2Pu(PO4)2", "space_group": "P-3", "share_of_atoms": 0.812, "formation_energy_eV_per_atom": -2.735, "structure_is_by_analogy": true}, {"formula": "PuO2", "space_group": "Fm-3m", "share_of_atoms": 0.188, "formation_energy_eV_per_atom": -3.581, "structure_is_from": "the Materials Project"}], "energy_above_that_mixture_meV_per_atom": 67}, "notes_on_the_results": {"notes": ["Through its 6 O, Pu shares corners with 2 Pu (Pu–O–Pu 144°) and 4 P. Through its 4 O, P shares corners with 4 Pu. That count leaves out Rb.", "The formation energy is relative to bcc Rb, distorted δ-Pu (not its usual form, antiferromagnetic in r²SCAN, unlike the real metal), black P (measured enthalpies usually start from red P or else from white P, which lies higher) and O₂ molecules.", "The magnetic order is undecided, since the lowest states are too close to rank with confidence.", "The band gap is direct, at Γ. Both edges of the gap belong to the majority spin. r²SCAN puts the filled 5f levels of plutonium too high and the empty ones too low, so the real gap may be much wider than r²SCAN's, as it was by 1.5 to 2 eV in our tests of three dioxides."]}, "run_times": {"relaxation_and_ground_state": ["The learned potential PET-OMat, first guess at the structure, which DFT may not use (16 atoms): 13 s on 4 vCPUs (AMD EPYC).", "r²SCAN single point, 4 runs (16 atoms, spin-polarised): from 18 s (48 k-points, light settings) to 34 s (4×4×4 k-mesh, light settings) on 4 vCPUs (AMD EPYC), summing to 99 s.", "r²SCAN single point, 12 runs (spin-polarised): from 10 s (16 atoms, 48 k-points, light settings) to 4.1 min (32 atoms, 90 k-points) on 16 vCPUs, summing to 13 min.", "r²SCAN relaxation (16 atoms, 84 k-points, spin-polarised, 7 steps): 57 s on 16 vCPUs (AMD EPYC).", "r²SCAN single point with band energies, 3 runs (16 atoms, spin-polarised): from 16 s (48 k-points, bands at 15 k-points) to 2.5 min (180 k-points, bands at 16 k-points) on 16 vCPUs, summing to 4.2 min.", "r²SCAN+SOC single point with band energies, 2 runs (16 atoms, 48 k-points): 3.2 min (bands at 15 k-points) and 5.9 min (with a search for the band edges over many further k-points) on 16 vCPUs.", "Together these used 7.4 vCPU-hours."]}}